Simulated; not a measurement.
{"step": "SiCl3CH3* → SiCl2CH3* + Cl*", "face": "C54-TiSi₂(131)", "about": "Part of a network of reactions for the thermal atomic layer deposition of TiSi2 on itself. The slab was cut from the crystal at rev-vdW-DF2's lattice (a = 4.805, b = 8.267, c = 8.541 Å), and is 7.5 Å thick, with its lowest 50% of atoms held and Si and Ti outermost. In rev-vdW-DF2 its surface energy is 10% above that of the lowest face that was tried, (111), at chemical potentials midway between those of the film's equilibria with its two neighbouring solids. In rev-vdW-DF2's tests of this slab with Cl, CO and an adatom, a finer k-mesh than the energies' moved an energy of adsorption by up to 0.01 eV (0.8%), a wider cell (where the site was the same) by 0.008 eV (0.5%), and more held layers by 0.01 eV (0.7%), where the percentages are of those energies' mean size. By rev-vdW-DF2's static energies this ending would take up more Si even at the film's Si-poor limit, so a lone fragment here binds to a face that would probably be partly covered. The film is taken to be this form of the crystal, though it may grow in another, or be amorphous.", "method": "Plane-wave PAW DFT in our DFT code. rev-vdW-DF2 made the structures and vibrations, from starts that learned potentials proposed, and r²SCAN+rVV10, optB88-vdW and RPBE are single points on those structures. optB88-vdW is close kin to rev-vdW-DF2, so their agreement shows little, and RPBE has no dispersion, so it binds large fragments too weakly. A star marks what is adsorbed. Each fragment is alone in its cell on a clean face, where a film that grows is crowded and rough. Energies are electronic, with no zero-point energy unless they say so. The slab is Ti24Si48, with its lowest 36 atoms held, in a cell of 1.11 nm² by 27.5 Å, with a dipole correction. Its k-mesh is 2×2 shifted for structures and 3×3 shifted for energies, which are extrapolated from a Gaussian smearing of 0.2 eV. Each energy had a search for lower electronic states. rev-vdW-DF2's also tested for a magnet, and the other methods have spin only where it found one. Wavenumbers are with the slab held still, so by the reduced mass the stretch of a bond to one of its atoms is too low, by up to about half where that atom is much the lighter. Reactants and products are each at their lowest found, and apart, from runs that aren't among those timed here. For a metal complex that any cycle doses, a whole silane, H2, O2, O3 and N2O, that is only among the forms in which it lands from the gas. Free molecules and solids were relaxed in rev-vdW-DF2 too, in cells and meshes of their own, and each method has one cutoff for them and the slab. Atoms count as bonded within 1.22 times the sum of their covalent radii plus 0.1 Å, and hollows of different stacking aren't told apart.", "search": "The learned potential PET-MAD began 18 scans and 40 guesses with the bonds half made, and refined the lowest, which it also tried at 24 other places. Another learned potential climbed from 32 copies of the lowest tops. DFT tried 3 of the lowest paths, and a lower one may exist. Moves between sites and conformers are taken to be faster than the step. One calculator jumped between all these structures, which is the likely cause of any warning on its trajectory's energy.", "known_errors": ["Against 15 barriers of small molecules on Ru, Rh, Ir and NiAl, derived from measurements (three are those of functionals that match molecular beams, one of them RPBE), the mean absolute error was 0.41 eV (46% of the mean size) in rev-vdW-DF2, 0.50 (55%) in r²SCAN+rVV10, 0.35 (39%) in optB88-vdW and 0.16 (18%) in RPBE. On average rev-vdW-DF2 put the 7 from the gas 0.56 eV (77%) too low, the 5 splittings on the surface 0.29 eV (31%) too low and the 3 recombinations 0.28 eV (22%) too high. In rev-vdW-DF2, 29 differences between them of over 0.2 eV (0.87 on average) were 58% off, and 86% had the right sign. So rev-vdW-DF2 missed our pass mark (0.2 eV and 25%, with differences under 50% off and 85% right in sign). RPBE met it. Trends between faces are barely tested. No measured case had a halogen, a precursor or a large ligand, or was on Mo or a silicide.", "A random 162 steps were searched again on PET-MAD alone, about three times as hard and from another seed. In rev-vdW-DF2 its top was over 0.1 eV lower (about 14% of a typical barrier) in 24, and that much higher in 11. Only 10 of the lower ones were converged saddles that lead to the products, and those were at most 0.5 eV lower.", "As a test of the program alone, VASP made r²SCAN+rVV10 single points on the same structures for 1099 steps of smaller fragments without spin. Its barriers differed from our DFT code's by a mean 0.004 eV (0.6% of their mean size), and by at most 0.03."], "outcome": "The top is a saddle that was converged on DFT's forces, with a negative curvature along its mode. DFT relaxations from its two sides gave the structures before and after it. Those could stop at 0.05 eV/Å, so either may be a shelf and no true minimum.", "top_above_the_reactants_eV": {"rev-vdW-DF2": 0.24, "r²SCAN+rVV10": 0.36, "optB88-vdW": 0.26, "RPBE": 0.41, "range": "0.17 eV, 54% of their mean size (0.12 eV without RPBE)"}, "top_above_the_free_molecule_eV": {"rev-vdW-DF2": -0.71, "r²SCAN+rVV10": -0.64, "optB88-vdW": -0.78, "RPBE": 0.45, "range": "1.23 eV, 191% of their mean size (0.14 eV without RPBE)", "signs": "differ, but only by RPBE's"}, "reaction_energy_eV": {"rev-vdW-DF2": -2.16, "r²SCAN+rVV10": -2.05, "optB88-vdW": -2.12, "RPBE": -1.82, "range": "0.34 eV, 17% of their mean size (0.11 eV without RPBE)", "signs": "agree"}, "rates": {"about": "By transition-state theory, at kT/h over the highest in free energy of the top and the two sides, with no tunnelling, diffusion or count of equivalent paths. Where two fragments meet, a constant is per site, and is to be multiplied by both coverages. The adsorbate's atoms vibrate harmonically on a rigid slab, with imaginary modes and those under 50 cm⁻¹ raised to that, which understates the entropy of what is loosely bound.", "°C": [200, 300, 400], "forward": {"rev-vdW-DF2_zero_point_change_to_the_top_eV": -0.02, "rev-vdW-DF2_prefactor_over_the_top_at_300_°C_per_s": "1.9e+12", "log10_rate_constant_per_s": {"rev-vdW-DF2": [9.9, 10.3, 10.6], "r²SCAN+rVV10": [8.7, 9.3, 9.8], "optB88-vdW": [9.7, 10.2, 10.5], "RPBE": [8.1, 8.8, 9.4], "range": [1.8, 1.5, 1.2], "range_without_RPBE": [1.2, 1.0, 0.8]}}, "backward": {"rev-vdW-DF2_zero_point_change_to_the_top_eV": 0.01, "rev-vdW-DF2_prefactor_over_the_top_at_300_°C_per_s": "3.3e+12", "log10_rate_constant_per_s": {"rev-vdW-DF2": [-13.2, -8.7, -5.5], "r²SCAN+rVV10": [-13.2, -8.7, -5.6], "optB88-vdW": [-12.9, -8.5, -5.4], "RPBE": [-11.4, -7.3, -4.3], "range": [1.8, 1.4, 1.3], "range_without_RPBE": [0.3, 0.2, 0.2]}}, "from_the_gas": {"about": "Of an ideal gas that is trapped at every collision, and then either leaves or takes this step, on 15 sites a nm².", "collisions_per_site_and_s_at_10_Pa": [6600.0, 6000.0, 5500.0], "log10_chance_per_collision": {"rev-vdW-DF2": [0.0, 0.0, 0.0], "r²SCAN+rVV10": [0.0, 0.0, -0.1], "optB88-vdW": [0.0, 0.0, 0.0], "RPBE": [-9.1, -8.1, -7.4], "range": [9.1, 8.1, 7.4], "range_without_RPBE": [0.0, 0.0, 0.1]}}}, "in_rev-vdW-DF2": {"apart": {"SiCl3CH3*": "Cl to 1 Ti (×2)", "SiCl2CH3*": "Si to 1 Si and 2 Ti; Cl to 1 Ti (×2)", "Cl*": "Cl to 1 Ti"}, "along_the_path": {"before": {"eV_against_the_top_on_the_structures_mesh": -0.22, "parting_Si5–Cl6_Å": 2.1, "bonded": "Cl to 1 Ti (×2)"}, "top": {"eV_against_the_top_on_the_structures_mesh": 0.0, "parting_Si5–Cl6_Å": 2.22, "bonded": "Cl to 1 Ti (×2)"}, "after": {"eV_against_the_top_on_the_structures_mesh": -1.34, "parting_Si5–Cl6_Å": 3.57, "bonded": "Si to 1 Si and 1 Ti; Cl to 1 Ti (×2)"}}, "at_the_top": {"bonds_to_the_slab_Å": {"Cl6–Ti(s)": [2.52], "Cl8–Ti(s)": [2.51]}, "own_bonds_Å": {"C1–H2": 1.1, "C1–H3": 1.1, "C1–H4": 1.1, "C1–Si5": 1.86, "Si5–Cl6": 2.22, "Si5–Cl7": 2.07, "Si5–Cl8": 2.19}, "bader_charge_e": -0.31, "bader_charges_e": {"C1": -0.74, "H2": 0.04, "H3": 0.05, "H4": 0.05, "Si5": 2.46, "Cl6": -0.72, "Cl7": -0.72, "Cl8": -0.73}, "work_function_eV": {"clean": 4.38, "with_it": 4.26}, "d_band_centre_of_the_bonded_atoms_when_clean_eV": 0.95, "largest_move_of_a_slab_atom_Å": 0.08, "wavenumbers_cm-1": "122i 30 54 61 66 107 120 132 169 182 211 229 277 380 478 702 776 784 1225 1376 1383 2933 3017 3034", "structure_Å": "C1 0.00 0.00 3.18; H2 0.81 0.10 2.44; H3 0.42 0.08 4.20; H4 -0.48 -0.98 3.05; Si5 -1.26 1.36 2.98; Cl6 -3.23 0.57 2.34; Cl7 -1.91 1.96 4.85; Cl8 -0.17 3.20 2.49; Ti(s) -3.66 -0.26 0.00; Ti(s) -0.03 2.97 0.00"}}, "notes": ["SiCl3CH3* is taken as it lands from the gas, with no full bond from its Si to the slab. A form with one may be much lower, and may be the one in which it lands on another face."], "run_times": ["a search for a fragment's poses with the learned potential PET-MAD (80 atoms): 649 s on 16 vCPUs (AMD EPYC).", "a search for a step's saddles with the learned potential PET-MAD (80 atoms): 982 s on 16 vCPUs (AMD EPYC).", "rev-vdW-DF2 search for a saddle and its ends in our DFT code, with the learned potential PET-MAD choosing the steps, 2 runs (80 atoms): 426 to 477 s each on 16 vCPUs (AMD EPYC, Intel Xeon).", "rev-vdW-DF2 relaxation of a slab in our DFT code (72 atoms): 31 s on 16 vCPUs (AMD EPYC).", "rev-vdW-DF2 single point on a slab in our DFT code, with a search for lower electronic states, 3 runs (72 to 80 atoms): 82 to 1,055 s each on 16 vCPUs (AMD EPYC, Intel Xeon).", "r²SCAN+rVV10 single point on a slab in our DFT code, with a search for lower electronic states, 2 runs (72 to 80 atoms): 123 to 293 s each on 16 vCPUs (AMD EPYC, Intel Xeon).", "optB88-vdW single point on a slab in our DFT code, with a search for lower electronic states, 2 runs (72 to 80 atoms): 35 to 39 s each on 16 vCPUs (AMD EPYC).", "RPBE single point on a slab in our DFT code, with a search for lower electronic states, 2 runs (72 to 80 atoms): 40 to 55 s each on 16 vCPUs (AMD EPYC, Intel Xeon).", "searches for saddles and their ends with a learned potential, and not DFT (80 atoms): 28 s on one shared H100.", "rev-vdW-DF2 force constants of an adsorbate by finite differences in our DFT code, 2 runs (80 atoms): 771 to 944 s each on 16 vCPUs (Intel Xeon)."]}